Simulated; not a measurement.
{"formula": "CuU3O10", "space_group": "P-1", "property": "lattice thermal conductivity", "of": {"temperature_K": 600}, "method": {"name": "the phonons' Boltzmann equation with three-phonon, four-phonon and isotope scattering but none by spins, and wave-like tunnelling between branches, on forces from r²SCAN", "program": "The DFT code, phono3py 4.13 and FourPhonon 1.3, with our own scripts for the force constants", "known_error": "In our test of r²SCAN near 300 K on 7 crystals with such strongly damped phonons, it was typically a factor of 1.4 from the measured value, and mostly too low. None of those was a metal or a magnet, or held hydrogen."}, "notes": ["The crystal is taken as perfectly ordered, and any mixing of its elements on one kind of site, as in a solid solution, would usually lower the conductivity, and greatly if their masses differ widely.", "The conductivity is a mean over directions, for the perfect lattice as it is at 0 K, whether or not that survives to this temperature.", "The force constants were fitted to the forces in 70 randomly displaced supercells, with Born charges found by perturbation theory with PBEsol+U, on the crystal as relaxed in that, with a U of 7 eV on Cu.", "The forces are those of the antiferromagnetic state that was calculated, at 0 K. Heat that the spins carry is left out, and so is their scattering of phonons. That scattering would lower the lattice's part, above all where the spins are disordered. In our test at 300 K, MnF₂, MnO and MnTe, and NiO and Fe₂O₃ with a U, came out at 0.7 to 1.4 times their measured conductivities, but Cr₂O₃ at 3.4 times.", "The strongest bonds set the cubic forces' share, which says little of a loosely held atom.", "The carriers' medians are weighted by the heat that each mode carries, and that of the free path needn't be the product of the other two. These medians follow whichever modes still carry the heat, so more scattering can raise them.", "Branches are counted from the lowest at each wavevector.", "The phonons' mesh has 567 wavevectors, and a listed mode's share of the heat is that of all its equivalent wavevectors together. The modes nearest Γ also stand for the longer waves that the mesh misses, so their shares, and those of the lowest frequencies, depend on the mesh. The four-phonon rates are sampled at random, so the lifetime and share of a mode that is scattered mostly that way can be far off.", "Tunnelling between branches is in the conductivity, and is left out of the shares of the heat and of the medians.", "An element's sites are numbered in the order in which the structure lists them.", "The heat capacity and the diffusivity too are the vibrations' alone.", "Wavevectors q are in the reciprocal axes of the conventional cell.", "The vibrations are calculated without spin–orbit coupling, which can shift them with such heavy atoms.", "The remaining notes are on the crystal's structure and ground state.", "With spin–orbit coupling a gap in r²SCAN is usually too narrow, so it needn't be nearer the real one than the gap without.", "r²SCAN can choose the wrong magnetic order, or give one to a crystal that really has none."], "caution": "Some of these results are doubtful; see the notes after them.", "values": {"conductivity_W_per_m_K": 2.3, "conductivity_by_axis_W_per_m_K": {"a": 2.2, "b": 2.0, "c": 2.4}, "principal_conductivities_W_per_m_K": [1.7, 2.3, 2.8], "isotopically_pure_conductivity_W_per_m_K": 2.3, "conductivity_in_100_nm_grains_W_per_m_K": 1.9, "conductivity_by_axis_within_one_100_nm_grain_W_per_m_K": {"a": 1.9, "b": 1.7, "c": 2.1}, "frequency_below_which_heat_is_carried_in_100_nm_grains_cm-1": {"50%": 53, "90%": 418}, "percent_of_heat_by_the_lowest_three_branches_in_100_nm_grains": 68, "lattice_thermal_diffusivity_mm2_per_s": 0.86, "isochoric_heat_capacity_MJ_per_m3_K": 2.64, "heat_carriers": {"median_free_path_nm": 12, "median_speed_km_per_s": 2.4, "median_lifetime_ps": 4.5, "percent_of_heat_capacity_that_carries_half_the_heat": 1.0}, "frequency_below_which_heat_is_carried_cm-1": {"50%": 48, "90%": 332}, "percent_of_heat_by_frequency_cm-1": {"0 to 100": 77, "100 to 200": 9, "200 to 300": 4, "300 to 400": 2, "400 to 500": 2, "500 to 600": 2, "over 600": 4}, "percent_of_heat_by_branch": {"1": 27, "2": 24, "3": 23, "4": 1, "5": 2, "6": 1, "7 to 42": 23}, "modes_that_carry_the_most_heat": [{"branch": 3, "at": "q = (0, 1/9, 0)", "equivalent_wavevectors": 2, "frequency_cm-1": 33, "speed_km_per_s": 5.3, "lifetime_ps": 11, "percent_of_heat": 2.2}, {"branch": 3, "at": "q = (1/9, 0, 0)", "equivalent_wavevectors": 2, "frequency_cm-1": 34, "speed_km_per_s": 5.2, "lifetime_ps": 11, "percent_of_heat": 2.1}, {"branch": 2, "at": "q = (0, 0, 1/7)", "equivalent_wavevectors": 2, "frequency_cm-1": 17, "speed_km_per_s": 2.6, "lifetime_ps": 40, "percent_of_heat": 1.9}, {"branch": 3, "at": "q = (0, 0, 1/7)", "equivalent_wavevectors": 2, "frequency_cm-1": 35, "speed_km_per_s": 5.2, "lifetime_ps": 10, "percent_of_heat": 1.9}, {"branch": 3, "at": "q = (1/9, 1/9, 1/7)", "equivalent_wavevectors": 2, "frequency_cm-1": 35, "speed_km_per_s": 5.0, "lifetime_ps": 8.7, "percent_of_heat": 1.6}, {"branch": 1, "at": "q = (0, 1/9, 0)", "equivalent_wavevectors": 2, "frequency_cm-1": 18, "speed_km_per_s": 2.6, "lifetime_ps": 29, "percent_of_heat": 1.5}, {"branch": 1, "at": "q = (1/9, 0, 0)", "equivalent_wavevectors": 2, "frequency_cm-1": 17, "speed_km_per_s": 2.6, "lifetime_ps": 31, "percent_of_heat": 1.5}, {"branch": 1, "at": "q = (1/9, 1/9, 1/7)", "equivalent_wavevectors": 2, "frequency_cm-1": 20, "speed_km_per_s": 2.5, "lifetime_ps": 29, "percent_of_heat": 1.4}], "heat_capacity_weighted_anharmonic_linewidth_percent_of_frequency": 5.8, "cubic_forces_at_classical_thermal_displacements_percent_of_harmonic": 23, "four_phonon_percent_of_heat_carrying_phonons_scattering": 18, "tunnelling_percent_of_conductivity": 22}, "structure": {"cell": {"a": 5.608, "b": 5.62, "c": 7.59, "alpha": 71.04, "beta": 69.92, "gamma": 70.61}, "sites": [["Cu", "1a", 0, 0, 0], ["U", "1b", 0, 0, 0.5], ["U", "2i", 0.4547, 0.5445, 0.7701], ["O", "2i", 0.0821, 0.9274, 0.7492], ["O", "2i", 0.2392, 0.3296, 0.8619], ["O", "2i", 0.2909, 0.6869, 0.4689], ["O", "2i", 0.3141, 0.2346, 0.3521], ["O", "2i", 0.3061, 0.7019, 0.0363]], "relaxed_in": "r²SCAN", "starting_structure": "a calculated one from the Materials Project"}, "ground_state": {"method": "r²SCAN", "program": "dft", "energy_above_hull_meV_per_atom": 0, "magnetic_order": "antiferromagnetic"}, "notes_on_the_results": {"notes": ["The direction of the lowest principal value lies 38° from b.", "The conductivity would be 24% higher without four-phonon scattering, and unchanged in the relaxation-time approximation.", "Our own correction for the longest sound waves, which phono3py's mesh samples poorly, gives 10% of the conductivity.", "The grains' walls are taken to scatter every phonon. The conductivity in grains includes 0.50 W/(m K) of tunnelling, which was calculated again with the walls' scattering added to the modes' widths. The values by axis within one grain include tunnelling.", "Tunnelling isn't calculated again for the mean values without four-phonon scattering and with one isotope of each element, but is held at 0.50 W/(m K).", "By the fitted force constants, the lowest optical mode at Γ is 84 cm⁻¹, with 97% of its kinetic energy on O (30% on O2 and 27% on O4); and the lowest mode of the waves that double the cell, at q = (0, 0, 1/2), is 38 cm⁻¹, moving the atoms mostly along b, with 81% of its kinetic energy on U (50% on U2 and 31% on U1) and 19% on O. Under 40 cm⁻¹ the fit can be off by tens of cm⁻¹, and can hide a weak instability. A mode can be low because its atoms are heavy, so these shares needn't show which atom is held most loosely.", "At 600 K its phonons are strongly damped. Heat then also shifts their frequencies, which is left out, and can change the value by a third or more.", "A separate calculation of its harmonic spectrum, by frozen waves, found no imaginary mode at its own wavevectors.", "The remaining notes are on the crystal's structure and ground state.", "Without a U, the gap in r²SCAN of a compound with moments on an open d shell can be several times too narrow."]}, "run_times": {"this_property": ["Drawing of randomly displaced supercells: 4 s on 4 vCPUs (AMD EPYC).", "r²SCAN single point, 74 runs (spin-polarised): from 37 s (84 atoms, 6 k-points) to 3.5 min (140 atoms, 9 k-points) on 16 vCPUs (AMD EPYC), summing to 2.0 h.", "PBEsol+U single point, 3 runs (28 atoms, spin-polarised): from 32 s (24 k-points) to 1.8 min (105 k-points) on 16 vCPUs (AMD EPYC), summing to 2.9 min.", "PBEsol+U search for the lowest filling of the orbitals (28 atoms, 8 k-points, spin-polarised, light settings): 34 s on 4 vCPUs (AMD EPYC).", "PBEsol+U relaxation (28 atoms, 24 k-points, spin-polarised, 8 steps): 2.8 min on 16 vCPUs (AMD EPYC).", "PBEsol+U single point with band energies, 2 runs (28 atoms, 105 k-points, spin-polarised): 1.8 min (bands at 77 k-points) and 2.2 min (bands at 109 k-points) on 16 vCPUs (AMD EPYC).", "PBEsol+U DFPT permittivity and Born charges with their ground state (28 atoms, 64 k-points, 64-point k-mesh for the field's response in a reduced basis, spin-polarised): 7.2 min on 32 vCPUs (AMD EPYC).", "phono3py and FourPhonon, phonon Boltzmann transport with three-phonon scattering and randomly sampled four-phonon processes, after a fit of force constants to given forces (14 atoms, 567 three-phonon q-points): 10 min on 16 vCPUs (AMD EPYC).", "Together these used 41 vCPU-hours."]}}